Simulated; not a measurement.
{"formula": "CsAgH2Cl4", "space_group": "I222", "property": "band gap", "method": {"name": "HSE06, without phonons or spin–orbit coupling, but for the values that name the coupling", "program": "dft"}, "notes": ["HSE06's band edges were sought on its k-mesh, at points where the ground state's bands lie at or near their edges, and where its own levels pointed to a narrower gap. So a place that symmetry doesn't fix is usually taken from those bands, and is only rough.", "Coordinates of k are in the reciprocal axes of the conventional cell."], "values": {"band_gap_eV": 4.88, "gap_type": "indirect", "valence_top_at": "near k = (0.61, 0, 0)", "conduction_bottom_at": "Γ", "least_direct_gap_eV": 5.05, "least_direct_gap_at": "Γ", "band_gap_with_spin_orbit_eV": 4.84}, "structure": {"cell": {"a": 5.821, "b": 7.895, "c": 8.773}, "sites": [["Cs", "2a", 0, 0, 0], ["Ag", "2c", 0, 0, 0.5], ["H", "4j", 0, 0.5, 0.1748], ["Cl", "8k", 0.1962, 0.3661, 0.8189]], "relaxed_in": "r²SCAN+rVV10", "starting_structure": "a calculated one from the Alexandria database"}, "ground_state": {"method": "r²SCAN+rVV10", "program": "dft", "energy_above_hull_meV_per_atom": 46, "band_gap_eV": 3.76, "magnetic_order": "none"}, "notes_on_the_results": {"notes": ["The gap with spin–orbit coupling is HSE06's, less the 0.04 eV that the coupling takes from the gap in r²SCAN on this structure."], "on_the_method": {"known_error": "In our tests on ten ionic halides to which it gave 4 to 6 eV, HSE06 was 1.1 to 2.6 eV narrower than the measured band gap."}}, "run_times": {"this_property": ["HSE06 single point with band energies (8 atoms, 45 k-points, bands at 6 k-points): 20 s on 16 vCPUs (Intel Xeon).", "r²SCAN single point, 2 runs (8 atoms): 10 s (45 k-points) and 18 s (256 k-points) on 4 vCPUs (Intel Xeon).", "r²SCAN single point with band energies, 3 runs (8 atoms, 45 k-points): from 9 s (bands at 17 k-points) to 17 s (bands at 71 k-points) on 4 vCPUs (Intel Xeon), summing to 36 s.", "r²SCAN+SOC single point with band energies (8 atoms, 45 k-points, with a search for the band edges over many further k-points): 19 s on 16 vCPUs (Intel Xeon).", "Together these used 15 vCPU-minutes.", "Of these, the runs added for a study of the band edges with spin–orbit coupling (methods run: r²SCAN, r²SCAN+SOC) used 9.3 vCPU-minutes.", "A calculation may also rest on runs that weren't added for it."]}}